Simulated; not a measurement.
{"formula": "RhS2", "space_group": "Pa-3", "property": "phonon-limited electrical resistivity", "method": {"name": "An attempt at harmonic phonons and their coupling to each spin's electrons by linear response in PBEsol, without spin–orbit coupling", "program": "dft", "known_error": "It leaves out magnons and disorder of the spins, and in our tests it gave 0.24 to 0.79 times the measured resistivities of seven magnets that are ordered at 300 K, and Fe's current a polarisation of 21%, against 77% measured in a film (arXiv:2412.20531)."}, "notes": ["It's in PBEsol since we don't run r²SCAN's linear response on magnets.", "The remaining notes are on the crystal's structure and ground state.", "A real form can lie above another if it is made at high pressure or temperature. DFT can also misrank two forms, as r²SCAN puts rutile above anatase, and hcp Co above bcc."], "caution": "The crystal's structure or ground state is in some doubt; see the notes after the results.", "values": {"resistivity_300K_microohm_cm": null}, "structure": {"cell": {"a": 5.739}, "sites": [["Rh", "4a", 0, 0, 0], ["S", "8c", 0.3926, 0.3926, 0.3926]], "relaxed_in": "r²SCAN", "starting_structure": "a calculated one from the Materials Project"}, "ground_state": {"method": "r²SCAN", "program": "dft", "energy_above_hull_meV_per_atom": 91, "magnetic_order": "antiferromagnetic", "kind_of_order_is_decided_in_this_method": false}, "notes_on_the_results": {"notes": ["No value is given. PBEsol loses its moments, so the response would be of another state than the ground state's. Either state may be the real one.", "The remaining notes are on the crystal's structure and ground state.", "The crystal lies 91 meV per atom above another structure of this formula, one built by analogy with a form of IrS₂, in space group Pnma.", "The magnetic order is undecided, since the lowest states are too close to rank with confidence. DFT often gives a metal weak moments that the real one lacks, so this one's may not be real.", "In its magnetic order, a distortion strains the crystal by up to 0.3%, which is averaged out in the structure that is given.", "The ground state leaves out spin–orbit coupling, which is strong on Rh, and can change or remove the moments, and with them the order and any gap."]}, "run_times": {"this_property": ["PBEsol single point (24 atoms, 24 k-points, spin-polarised): 18 s on 4 vCPUs (AMD EPYC).", "PBEsol single point (24 atoms, 216 k-points, spin-polarised): 22 s on 16 vCPUs (AMD EPYC).", "PBEsol relaxation, 2 runs (24 atoms): 23 s (216 k-points, 5 steps) and 27 s (100 k-points, 9 steps) on 16 vCPUs (AMD EPYC).", "Together these used 20 vCPU-minutes."]}}